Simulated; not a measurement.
{"formula": "TlTaSBr4", "space_group": "C2", "property": "spin–orbit splittings at the band edges", "method": {"name": "r²SCAN with spin–orbit coupling", "program": "dft", "known_error": "In our tests on 11 semiconductors with no atom heavier than tellurium, r²SCAN's split-off energies were typically 5% under the measured ones (in Carrier and Wei, arXiv:cond-mat/0403409), while its gaps are usually too narrow, and its spin splittings have had only one test against measurement (Sakano et al., arXiv:1205.3005)."}, "notes": ["The bands, and so the gap, were made self-consistent with spin–orbit coupling, with no atom moved.", "Coordinates of k are in the reciprocal axes of the conventional cell.", "The remaining notes are on the crystal's structure and ground state.", "The gap of a halide in r²SCAN+rVV10 is typically 25 to 35% too narrow, by our tests."], "caution": "The crystal's structure or ground state is in some doubt; see the notes after the results.", "values": {"r²SCAN_gap_without_the_coupling_eV": 2.17, "r²SCAN_gap_with_the_coupling_eV": 2.14, "valence_top_at": "near k = (0, 0.5, 0.5)", "conduction_bottom_at": "zone-boundary point k = (0.5, 0.5, 0)", "valence_spin_splitting_meV": 21, "conduction_spin_splitting_meV": 0, "conduction_spin_splitting_coefficient_α_eV_Å": 0.08}, "structure": {"cell": {"a": 12.101, "b": 4.971, "c": 7.24, "beta": 109.22}, "sites": [["Tl", "2a", 0, 0, 0], ["Ta", "2b", 0, 0.5608, 0.5], ["S", "2b", 0, -0.0022, 0.5], ["Br", "4c", 0.1477, 0.4814, 0.3267], ["Br", "4c", 0.1596, 0.4782, 0.8247]], "relaxed_in": "r²SCAN+rVV10", "starting_structure": "a calculated one, made by putting other elements into a structure from the Materials Project or the Crystallography Open Database and relaxing it with the learned potential PET-OMat"}, "ground_state": {"method": "r²SCAN+rVV10", "program": "dft", "energy_above_hull_meV_per_atom": 24, "magnetic_order": "none"}, "notes_on_the_results": {"notes": ["Without the coupling, neither edge is a threefold level that lies clear of the other bands, so no split-off energy is given.", "Spins at the valence edge: the band's two branches lie 21 meV apart, with their spins along [0 1 0]. The edge is a valley away from the k-points at which time reversal makes them meet, so it has no linear coefficient. Of such points the band comes nearest to the edge at the zone-boundary point k = (0.5, 0.5, −0.5), 100 meV lower, near which its branches part by 2αk, with α of 0.09 eV Å roughly along [0 3 1], under 0.05 roughly along [1 2 −1], and next to nothing at right angles to both.", "Spins at the conduction edge: the band's two branches lie within 1 meV of each other. Near the zone-boundary point k = (0.5, 0.5, 0) they part by 2αk, with a linear coefficient α of 0.08 eV Å roughly along [0 1 −3] and next to nothing across it. The spins keep mostly to one axis, along [2 1 2]. Their component along it makes up 98% of their squared length, with each direction of k weighted by its splitting squared. The points that are equivalent to it, or nearly, have other axes, and over them all the share is 94%. Rashba's pattern makes up 52% of the spins' squared length, with the same weights.", "The remaining notes are on the crystal's structure and ground state.", "The crystal's strongest bonds, judged by their lengths, formed layers before its relaxation, and now form a three-dimensional network."]}, "run_times": {"this_property": ["r²SCAN single point, 2 runs (7 atoms): 7 s (50 k-points) and 17 s (200 k-points) on 4 vCPUs (Intel Xeon).", "r²SCAN single point with band energies, 3 runs (7 atoms, 50 k-points): from 9 s (bands at 15 k-points) to 23 s (bands at 107 k-points) on 4 vCPUs (Intel Xeon), summing to 42 s.", "r²SCAN+SOC single point with band energies (7 atoms, 50 k-points, with a search for the band edges over many further k-points): 31 s on 16 vCPUs (Intel Xeon).", "Together these used 13 vCPU-minutes."]}}